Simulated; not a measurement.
{"material": "amorphous Al₀.₅Ga₀.₅O₀.₉₁N₀.₃₉ on monolayer WS₂", "family": "amorphous insulators on monolayer channels", "design": {"channel": "WS2", "host": "Al", "guest": "Ga", "share": 0.5, "nitrogen": 0.3}, "what": "one periodic stack of amorphous Al₀.₅Ga₀.₅O₀.₉₁N₀.₃₉ and monolayer WS₂, with two interfaces", "formula": "Al31Ga31W12H8N26O58S24", "method": "A stack is periodic, with one perfect trigonal prismatic sheet of 12 formula units between the two faces of a film of the insulator. The film was melted and quenched alone by the learned potential PET-MAD, with every mass set to 25 u, and four hydrogens on each face, which extra anions balance (two H₂O in an oxide). Restraints kept it within 21 Å, the anions apart, and each hydrogen on an anion near its face. That potential, with D3's dispersion, laid the sheet on the film and set the stack's height. Then r²SCAN+rVV10 relaxed its atoms for up to about eight steps at Γ, and r²SCAN at one other k-point lined up the sheet and the film's middle by the potentials at their atoms. The insulator's edges are medians over 6 cells of the glass alone, which PET-MAD quenched and r²SCAN relaxed. They are from PBE0 with 1/ε∞ of exact exchange, in one snapshot of PET-MAD's zero-point and 300 K vibrations. The sheet is cut from the 2H crystal, as r²SCAN+rVV10 relaxes that. Its edges are the free sheet's in HSE06, each moved as spin–orbit coupling moves r²SCAN's. The code is our DFT code, but for the crystal, the spin–orbit shifts and the glass's ε∞, which are VASP's.", "check_against_measurements": {"summary": "This method failed its check, against 20 barriers for holes by photoemission on MoS₂ and WS₂ of one or more layers. A change of insulator was 1.31 eV off (root mean square), where 0.5 was allowed and predicting no change gives 1.28. The values were 1.0 eV off, and the worst, one each of TiO₂ and ZnO, 2.5 eV. Three changes of channel on silica were 0.95 eV off, against 0.57. Six conduction edges by internal photoemission were from 0.4 eV too low to 1.4 eV too high. These figures are from before hydrogen was tethered to the anions in the melt. The channel's gap, which the barrier for electrons subtracts, is unchecked, as are the density, the permittivity and the bonds.", "properties": {}}, "caveats": ["The barriers rest on the dipoles of the film's faces, which the potential and the assumed amount of hydrogen set, and the standard errors leave that out. The potential feels no long-range field, and nothing keeps a film unpolarised. So a stack's barriers are for the film's middle, between faces whose own can differ by 2 eV. An insulator that is grown on a sheet may meet it quite differently, and its screening of the sheet's gap isn't included.", "A stack has a gap if r²SCAN gives it over 0.3 eV at its one k-point. The others are averaged in, and the mean is unsound if they are the majority.", "By our own rule, a cell is partly crystallised if its cations' strongest Bragg peak is over half a perfect crystal's. Glassy ones have 0.15 to 0.4 of it, and some lie between.", "The hybrid's gaps of these glasses can miss those of real films by about 2 eV either way. Silica's is 9.9 eV against a measured 8.9 (Afanas'ev and Stesmans, 2000).", "The quick quench leaves defects in some films, such as molecules of water, or silicon with under four anions."], "against_photoemission": "This very pair wasn't compared. In the check's Al₂O₃ on monolayer WS₂, the barrier for holes is 0.32 eV above one group's measured value. Nitrogen moves the valence edge, and this design may miss by another amount.", "this_stack": {"electron_barrier_ev": 0.017, "hole_barrier_ev": 2.171, "r2scan_gap_at_one_k_point_ev": 1.199}, "mean_of_all_stacks": {"electron_barrier_ev": 0.538, "hole_barrier_ev": 1.65, "percent_with_a_gap": 100.0}, "partly_crystallised": false, "strongest_bragg_peak_of_the_cations": 0.312, "closest_pair_across_without_hydrogen": {"atoms": "S–Ga", "angstrom": 2.55}, "hydrogens_on_no_anion": 0, "oxygens_with_two_or_more_hydrogens": 0, "quench_ps": 15.0, "structure_from_learned_potential": {"lattice_angstrom": [[10.97, 0.0, 0.0], [-5.485, 9.5, 0.0], [0.0, 0.0, 27.771]], "sites_fractional": [["W", 0.1826, 0.6743, 0.052], ["S", 0.8508, 0.3422, 0.9955], ["S", 0.8499, 0.3418, 0.1083], ["W", 0.3488, 0.0068, 0.0513], ["S", 0.0164, 0.6745, 0.9954], ["S", 0.0159, 0.6748, 0.1082], ["W", 0.1825, 0.1735, 0.0522], ["S", 0.8489, 0.8411, 0.9957], ["S", 0.8488, 0.8419, 0.1078], ["W", 0.3492, 0.5073, 0.0528], ["S", 0.0167, 0.175, 0.9956], ["S", 0.0157, 0.1738, 0.1081], ["W", 0.516, 0.8415, 0.0517], ["S", 0.1841, 0.5081, 0.9962], ["S", 0.1829, 0.5081, 0.1086], ["W", 0.5166, 0.3408, 0.0517], ["S", 0.1818, 0.0076, 0.9954], ["S", 0.1824, 0.0067, 0.108], ["W", 0.6822, 0.6744, 0.0518], ["S", 0.349, 0.3415, 0.996], ["S", 0.3501, 0.3386, 0.1085], ["W", 0.8499, 0.0087, 0.0514], ["S", 0.5147, 0.6734, 0.9962], ["S", 0.5168, 0.6756, 0.1081], ["W", 0.6838, 0.1764, 0.0516], ["S", 0.3496, 0.84, 0.9953], ["S", 0.35, 0.8418, 0.108], ["W", 0.8499, 0.508, 0.0519], ["S", 0.5161, 0.1743, 0.995], ["S", 0.5162, 0.1735, 0.1071], ["W", 0.0159, 0.8406, 0.0518], ["S", 0.683, 0.5085, 0.9956], ["S", 0.683, 0.5083, 0.108], ["W", 0.0166, 0.3416, 0.0521], ["S", 0.6828, 0.0101, 0.9961], ["S", 0.6843, 0.0097, 0.1071], ["Al", 0.0718, 0.2762, 0.6307], ["N", 0.0572, 0.3999, 0.7947], ["Ga", 0.7047, 0.3314, 0.357], ["Al", 0.5454, 0.717, 0.3672], ["N", 0.4747, 0.1896, 0.2188], ["Al", 0.0599, 0.7587, 0.8237], ["O", 0.5666, 0.7104, 0.4353], ["O", 0.6574, 0.06, 0.6728], ["Al", 0.3792, 0.1125, 0.3885], ["Al", 0.7176, 0.0519, 0.6142], ["O", 0.9841, 0.1565, 0.3826], ["Ga", 0.1336, 0.5767, 0.6474], ["N", 0.7954, 0.5094, 0.3287], ["O", 0.6499, 0.4913, 0.7608], ["O", 0.443, 0.9196, 0.2934], ["O", 0.8836, 0.1856, 0.6295], ["Al", 0.5099, 0.2728, 0.4757], ["O", 0.881, 0.1959, 0.4991], ["O", 0.4859, 0.9364, 0.8537], ["Al", 0.8043, 0.5804, 0.5562], ["O", 0.4808, 0.778, 0.7034], ["O", 0.3927, 0.1579, 0.6149], ["O", 0.586, 0.568, 0.3608], ["Al", 0.2753, 0.1631, 0.5632], ["O", 0.9026, 0.9047, 0.2414], ["Ga", 0.3725, 0.283, 0.2045], ["O", 0.2663, 0.1364, 0.7173], ["O", 0.1858, 0.1704, 0.2116], ["O", 0.6564, 0.1675, 0.3314], ["Al", 0.8352, 0.9322, 0.7707], ["O", 0.8418, 0.7274, 0.5963], ["O", 0.4408, 0.2447, 0.5345], ["O", 0.2903, 0.8212, 0.5326], ["O", 0.5734, 0.7731, 0.5381], ["O", 0.1673, 0.9731, 0.5716], ["Ga", 0.6323, 0.7564, 0.6791], ["Al", 0.0809, 0.0717, 0.7094], ["Al", 0.7795, 0.6364, 0.3648], ["O", 0.5897, 0.9817, 0.4792], ["O", 0.3551, 0.6401, 0.3723], ["O", 0.8164, 0.0772, 0.7528], ["Al", 0.8081, 0.6478, 0.7449], ["Ga", 0.1223, 0.7335, 0.4981], ["O", 0.6942, 0.8699, 0.6235], ["N", 0.6236, 0.0923, 0.5658], ["O", 0.1431, 0.4472, 0.6123], ["O", 0.2898, 0.671, 0.2698], ["Ga", 0.0757, 0.9072, 0.3336], ["Ga", 0.8611, 0.7735, 0.4667], ["O", 0.1565, 0.6816, 0.8538], ["Ga", 0.8313, 0.4618, 0.4578], ["Al", 0.085, 0.0239, 0.2466], ["N", 0.9927, 0.8266, 0.8681], ["O", 0.8245, 0.599, 0.6836], ["O", 0.2415, 0.8947, 0.7998], ["O", 0.1948, 0.7113, 0.4401], ["O", 0.056, 0.8554, 0.4827], ["Ga", 0.9834, 0.32, 0.3843], ["O", 0.3653, 0.1138, 0.4545], ["O", 0.7287, 0.6696, 0.5183], ["O", 0.8226, 0.6194, 0.4268], ["O", 0.5346, 0.4458, 0.466], ["O", 0.3942, 0.0059, 0.7016], ["Ga", 0.9632, 0.7478, 0.6493], ["Al", 0.1848, 0.5368, 0.8364], ["N", 0.5616, 0.8746, 0.2059], ["Al", 0.6681, 0.4824, 0.6506], ["Al", 0.398, 0.157, 0.6761], ["N", 0.0926, 0.7089, 0.6226], ["O", 0.3217, 0.4238, 0.3073], ["Al", 0.2448, 0.8056, 0.2872], ["Ga", 0.8555, 0.9728, 0.3801], ["Al", 0.3417, 0.6386, 0.7382], ["N", 0.1584, 0.5621, 0.7125], ["O", 0.0082, 0.9769, 0.7607], ["Ga", 0.9499, 0.0784, 0.4964], ["N", 0.8246, 0.3235, 0.7359], ["Ga", 0.2698, 0.5879, 0.4357], ["Al", 0.3252, 0.8131, 0.8304], ["O", 0.8918, 0.9669, 0.5559], ["Al", 0.0289, 0.995, 0.5965], ["Al", 0.4804, 0.9253, 0.6754], ["Ga", 0.376, 0.0915, 0.2722], ["Ga", 0.1513, 0.3761, 0.7373], ["O", 0.3786, 0.188, 0.3286], ["N", 0.6953, 0.4271, 0.5927], ["N", 0.0514, 0.2226, 0.6962], ["Al", 0.7788, 0.8242, 0.2848], ["O", 0.4089, 0.9641, 0.3833], ["N", 0.7543, 0.1573, 0.8501], ["Ga", 0.8715, 0.2396, 0.797], ["N", 0.1891, 0.9323, 0.2682], ["Ga", 0.4848, 0.4209, 0.4021], ["Ga", 0.9924, 0.5118, 0.7518], ["O", 0.2458, 0.4925, 0.8861], ["N", 0.6521, 0.9158, 0.3753], ["N", 0.0449, 0.4275, 0.3279], ["Ga", 0.2128, 0.3349, 0.4663], ["O", 0.8441, 0.3638, 0.407], ["Ga", 0.4906, 0.8926, 0.5428], ["N", 0.176, 0.9755, 0.3932], ["Ga", 0.5701, 0.2377, 0.579], ["O", 0.3333, 0.6787, 0.7988], ["Al", 0.7346, 0.801, 0.5679], ["O", 0.6829, 0.2977, 0.4889], ["Ga", 0.334, 0.05, 0.7632], ["Al", 0.5562, 0.996, 0.3472], ["Ga", 0.2317, 0.2392, 0.3363], ["N", 0.4852, 0.4712, 0.2224], ["Al", 0.842, 0.1776, 0.6988], ["N", 0.3272, 0.5206, 0.488], ["Al", 0.1765, 0.0305, 0.4563], ["N", 0.1242, 0.7384, 0.3388], ["O", 0.5494, 0.2887, 0.4006], ["N", 0.3466, 0.4752, 0.743], ["N", 0.9549, 0.6505, 0.7741], ["Ga", 0.5207, 0.6049, 0.4931], ["Al", 0.6535, 0.8946, 0.4431], ["O", 0.11, 0.4075, 0.4335], ["N", 0.5059, 0.1873, 0.7882], ["O", 0.1446, 0.1837, 0.5987], ["O", 0.2932, 0.3089, 0.3992], ["O", 0.4118, 0.874, 0.6164], ["Al", 0.7096, 0.1514, 0.5052], ["O", 0.0902, 0.0872, 0.3075], ["Ga", 0.2442, 0.8611, 0.5943], ["Ga", 0.5791, 0.1225, 0.8332], ["Al", 0.4905, 0.5323, 0.2815], ["Ga", 0.6545, 0.3194, 0.7493], ["Al", 0.4782, 0.7955, 0.2604], ["O", 0.5496, 0.3256, 0.6892], ["O", 0.015, 0.9422, 0.658], ["O", 0.5694, 0.568, 0.6656], ["O", 0.7514, 0.7776, 0.7303], ["O", 0.932, 0.5781, 0.5116], ["Ga", 0.6894, 0.9624, 0.8624], ["N", 0.8661, 0.8234, 0.343], ["Al", 0.2253, 0.8327, 0.3922], ["N", 0.5806, 0.7254, 0.2931], ["Ga", 0.2342, 0.5325, 0.3191], ["O", 0.7547, 0.8753, 0.8248], ["N", 0.8398, 0.9281, 0.4511], ["N", 0.1508, 0.1563, 0.4946], ["Ga", 0.9806, 0.5526, 0.3296], ["Ga", 0.4922, 0.4597, 0.7262], ["O", 0.6635, 0.8635, 0.9174], ["H", 0.6137, 0.8406, 0.185], ["H", 0.453, 0.1139, 0.1935], ["H", 0.5722, 0.5139, 0.2012], ["H", 0.5665, 0.9606, 0.1909], ["H", 0.0024, 0.8179, 0.9038], ["H", 0.9211, 0.8568, 0.8612], ["H", 0.6869, 0.7931, 0.9078], ["H", 0.2651, 0.4165, 0.8862]]}, "structure_after_r2scan": {"lattice_angstrom": [[10.97, 0.0, 0.0], [-5.485, 9.5, 0.0], [0.0, 0.0, 27.771]], "sites_fractional": [["W", 0.2603, 0.6827, 0.0609], ["S", 0.9279, 0.3505, 0.0036], ["S", 0.9273, 0.3496, 0.1169], ["W", 0.4268, 0.0159, 0.0603], ["S", 0.094, 0.6823, 0.0039], ["S", 0.0932, 0.6828, 0.1171], ["W", 0.258, 0.1807, 0.0605], ["S", 0.9257, 0.8482, 0.0039], ["S", 0.9275, 0.8499, 0.117], ["W", 0.4263, 0.5168, 0.0618], ["S", 0.0935, 0.1829, 0.0035], ["S", 0.0917, 0.1822, 0.1166], ["W", 0.5941, 0.8503, 0.0608], ["S", 0.2619, 0.517, 0.0044], ["S", 0.2587, 0.5158, 0.1178], ["W", 0.5944, 0.3489, 0.0609], ["S", 0.2598, 0.0155, 0.0037], ["S", 0.2592, 0.0145, 0.1169], ["W", 0.7599, 0.6824, 0.061], ["S", 0.4265, 0.3499, 0.005], ["S", 0.425, 0.3459, 0.1171], ["W", 0.927, 0.0162, 0.0602], ["S", 0.5925, 0.6821, 0.0049], ["S", 0.5945, 0.6844, 0.1179], ["W", 0.7613, 0.1834, 0.0601], ["S", 0.4272, 0.849, 0.0042], ["S", 0.4268, 0.85, 0.1174], ["W", 0.9269, 0.5162, 0.0605], ["S", 0.5937, 0.183, 0.0036], ["S", 0.5954, 0.182, 0.1164], ["W", 0.0931, 0.8487, 0.0603], ["S", 0.7597, 0.516, 0.0042], ["S", 0.7607, 0.516, 0.1175], ["W", 0.0939, 0.3498, 0.0604], ["S", 0.7605, 0.0164, 0.0042], ["S", 0.7622, 0.018, 0.1168], ["Al", 0.0484, 0.273, 0.6277], ["N", 0.0306, 0.3977, 0.7915], ["Ga", 0.6861, 0.3301, 0.354], ["Al", 0.5272, 0.7153, 0.3643], ["N", 0.4839, 0.1767, 0.2203], ["Al", 0.034, 0.7577, 0.8205], ["O", 0.5516, 0.7062, 0.4314], ["O", 0.6328, 0.0569, 0.6695], ["Al", 0.3582, 0.1094, 0.3861], ["Al", 0.6947, 0.0485, 0.6113], ["O", 0.9618, 0.1527, 0.3796], ["Ga", 0.1091, 0.5734, 0.6441], ["N", 0.7783, 0.5067, 0.3249], ["O", 0.6241, 0.4881, 0.7571], ["O", 0.4275, 0.9171, 0.2922], ["O", 0.8602, 0.1832, 0.6261], ["Al", 0.4899, 0.2677, 0.4731], ["O", 0.8595, 0.1906, 0.4953], ["O", 0.4583, 0.9352, 0.8488], ["Al", 0.7826, 0.5761, 0.5533], ["O", 0.4564, 0.7751, 0.7003], ["O", 0.3684, 0.1514, 0.6115], ["O", 0.5655, 0.5567, 0.3567], ["Al", 0.2513, 0.1586, 0.5592], ["O", 0.9026, 0.9113, 0.2376], ["Ga", 0.3993, 0.2877, 0.2068], ["O", 0.2387, 0.1315, 0.7134], ["O", 0.2102, 0.1833, 0.2149], ["O", 0.639, 0.1658, 0.3287], ["Al", 0.8073, 0.9292, 0.7692], ["O", 0.8165, 0.7218, 0.5934], ["O", 0.4184, 0.2401, 0.5314], ["O", 0.2677, 0.8171, 0.5294], ["O", 0.5524, 0.7695, 0.535], ["O", 0.1428, 0.9688, 0.5684], ["Ga", 0.6077, 0.7537, 0.6764], ["Al", 0.0531, 0.0676, 0.7071], ["Al", 0.7636, 0.6379, 0.359], ["O", 0.5691, 0.9762, 0.4761], ["O", 0.3365, 0.6369, 0.3688], ["O", 0.7903, 0.0741, 0.7497], ["Al", 0.7823, 0.6449, 0.742], ["Ga", 0.1008, 0.7287, 0.4945], ["O", 0.672, 0.8673, 0.6206], ["N", 0.6003, 0.0874, 0.5625], ["O", 0.1208, 0.4444, 0.6094], ["O", 0.2799, 0.6736, 0.2639], ["Ga", 0.0555, 0.9057, 0.3292], ["Ga", 0.8395, 0.768, 0.4633], ["O", 0.1296, 0.6794, 0.8504], ["Ga", 0.8098, 0.4587, 0.4539], ["Al", 0.0844, 0.0303, 0.2435], ["N", 0.9722, 0.8296, 0.8655], ["O", 0.7987, 0.5963, 0.6805], ["O", 0.2143, 0.891, 0.7957], ["O", 0.1738, 0.7068, 0.4366], ["O", 0.0347, 0.8503, 0.4791], ["Ga", 0.9665, 0.318, 0.3798], ["O", 0.3435, 0.1097, 0.4517], ["O", 0.7083, 0.6662, 0.5149], ["O", 0.8019, 0.617, 0.4221], ["O", 0.5174, 0.442, 0.4638], ["O", 0.3681, 0.0013, 0.6983], ["Ga", 0.9385, 0.7439, 0.6465], ["Al", 0.1567, 0.5339, 0.8336], ["N", 0.6448, 0.9178, 0.2318], ["Al", 0.6428, 0.4804, 0.6471], ["Al", 0.3717, 0.1525, 0.6728], ["N", 0.0663, 0.7038, 0.6186], ["O", 0.3076, 0.422, 0.3036], ["Al", 0.2286, 0.802, 0.2837], ["Ga", 0.8374, 0.9685, 0.3766], ["Al", 0.317, 0.635, 0.7352], ["N", 0.1337, 0.5592, 0.7092], ["O", 0.9806, 0.9743, 0.7586], ["Ga", 0.9296, 0.0739, 0.4938], ["N", 0.7994, 0.3214, 0.7322], ["Ga", 0.2493, 0.5836, 0.4315], ["Al", 0.2974, 0.8094, 0.8268], ["O", 0.8698, 0.9635, 0.5532], ["Al", 0.0065, 0.9927, 0.5941], ["Al", 0.4557, 0.922, 0.6724], ["Ga", 0.3679, 0.0868, 0.2717], ["Ga", 0.1255, 0.3738, 0.7344], ["O", 0.3645, 0.1862, 0.3265], ["N", 0.6714, 0.4233, 0.5896], ["N", 0.0252, 0.2194, 0.6933], ["Al", 0.7562, 0.8453, 0.2746], ["O", 0.3887, 0.9616, 0.381], ["N", 0.728, 0.1574, 0.8465], ["Ga", 0.845, 0.2377, 0.7935], ["N", 0.1794, 0.9328, 0.2661], ["Ga", 0.4671, 0.4159, 0.4004], ["Ga", 0.9672, 0.51, 0.7488], ["O", 0.2156, 0.4887, 0.8836], ["N", 0.6337, 0.9145, 0.3731], ["N", 0.0308, 0.4261, 0.3233], ["Ga", 0.1929, 0.3298, 0.4621], ["O", 0.8281, 0.3638, 0.4031], ["Ga", 0.468, 0.8877, 0.5406], ["N", 0.1553, 0.9718, 0.3897], ["Ga", 0.5468, 0.2331, 0.5765], ["O", 0.3056, 0.6745, 0.7956], ["Al", 0.7131, 0.7977, 0.5653], ["O", 0.6632, 0.2936, 0.4854], ["Ga", 0.307, 0.0469, 0.7597], ["Al", 0.5385, 0.996, 0.3465], ["Ga", 0.2201, 0.2398, 0.3317], ["N", 0.5195, 0.4616, 0.2342], ["Al", 0.8174, 0.1757, 0.6958], ["N", 0.3093, 0.5162, 0.4832], ["Al", 0.1543, 0.0254, 0.4531], ["N", 0.1065, 0.7346, 0.3349], ["O", 0.5311, 0.2835, 0.3987], ["N", 0.3212, 0.4713, 0.7401], ["N", 0.9297, 0.649, 0.7708], ["Ga", 0.5024, 0.6021, 0.4898], ["Al", 0.6358, 0.8911, 0.4404], ["O", 0.0914, 0.4033, 0.4295], ["N", 0.4795, 0.1856, 0.7835], ["O", 0.1222, 0.1805, 0.5959], ["O", 0.2759, 0.3035, 0.3959], ["O", 0.3873, 0.8702, 0.6131], ["Al", 0.6883, 0.1467, 0.5022], ["O", 0.0767, 0.0889, 0.3042], ["Ga", 0.2196, 0.857, 0.5911], ["Ga", 0.5534, 0.1201, 0.8279], ["Al", 0.4906, 0.5259, 0.2888], ["Ga", 0.6292, 0.3175, 0.7453], ["Al", 0.4714, 0.7967, 0.2626], ["O", 0.5221, 0.3229, 0.6854], ["O", 0.9891, 0.9377, 0.6553], ["O", 0.5443, 0.566, 0.6622], ["O", 0.7248, 0.7745, 0.7283], ["O", 0.9097, 0.5747, 0.5078], ["Ga", 0.6609, 0.9624, 0.8607], ["N", 0.8456, 0.825, 0.3366], ["Al", 0.2047, 0.8289, 0.3887], ["N", 0.5586, 0.716, 0.2947], ["Ga", 0.2207, 0.5304, 0.3137], ["O", 0.7264, 0.8744, 0.8235], ["N", 0.8218, 0.9244, 0.4479], ["N", 0.1307, 0.1526, 0.4917], ["Ga", 0.9629, 0.5486, 0.3263], ["Ga", 0.4659, 0.4552, 0.7226], ["O", 0.6245, 0.8759, 0.9184], ["H", 0.6649, 0.8942, 0.198], ["H", 0.4599, 0.0983, 0.1959], ["H", 0.6188, 0.4823, 0.2267], ["H", 0.6742, 0.0225, 0.2297], ["H", 0.9756, 0.8094, 0.9007], ["H", 0.8971, 0.8559, 0.8598], ["H", 0.6329, 0.7935, 0.9133], ["H", 0.2342, 0.4124, 0.8837]]}, "definitions": "The barrier for holes is the channel's valence edge less the insulator's, and that for electrons is the insulator's conduction edge less the channel's. By our own rule, the glass's valence edge passes over one filled level for every 20 anions, which in oxides usually puts it 0.2 to 0.7 eV under the highest, and with nitrogen can put it further. Its conduction edge passes over up to as many empty levels that are spread over fewer than ten atoms.", "run_times": ["r²SCAN and HSE06 on the channel in our DFT code, 2 runs (3 to 12 atoms): 22 to 28 s each on 16 vCPUs (AMD EPYC, Intel Xeon).", "melt, quench and vibrations of the glass with PET-MAD, 6 runs (129 atoms): 1,003 to 2,839 s each on 4 vCPUs (AMD EPYC, Intel Xeon).", "r²SCAN relaxation of the glass in our DFT code, 6 runs (129 atoms): 113 to 293 s each on 16 vCPUs (AMD EPYC, Intel Xeon).", "levels of the glass in our DFT code, once with HSE06 and twice with dielectric-dependent PBE0, 6 runs (129 atoms): 234 to 451 s each on 16 vCPUs (AMD EPYC).", "melt and quench of the film with PET-MAD, 16 runs (154 atoms): 1,710 to 3,673 s each on 4 vCPUs (AMD EPYC, Intel Xeon).", "relaxation of the sheet on the film with PET-MAD and D3, 16 runs (190 atoms): 431 to 1,202 s each on 4 vCPUs (AMD EPYC, Intel Xeon).", "r²SCAN+rVV10 relaxation of the stack in our DFT code, 16 runs (190 atoms): 59 to 179 s each on 16 vCPUs (AMD EPYC, Intel Xeon)."]}